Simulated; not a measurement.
{"formula": "AgV2Te4", "space_group": "I4_1/amd", "property": "band gap", "method": {"name": "HSE06, without phonons or spin–orbit coupling", "program": "dft", "known_error": "In our tests HSE06 left no gap in two magnets that are measured to have one of about 1 eV or more."}, "notes": ["The calculation keeps the crystal's symmetry, so it could miss a gap that needs orbitals or charges to order, or atoms to pair.", "The remaining notes are on the crystal's structure and ground state.", "r²SCAN+rVV10 can give a metal moments that are too large, or that the real one lacks, and can choose the wrong order."], "values": {"band_gap_eV": 0.0}, "structure": {"origin_choice": 2, "cell": {"a": 7.884, "c": 12.079}, "sites": [["Ag", "4a", 0, 0.75, 0.125], ["V", "8d", 0, 0, 0.5], ["Te", "16h", 0, 0.0095, 0.2709]], "relaxed_in": "r²SCAN+rVV10", "starting_structure": "a guess, made by putting other elements into another crystal's structure, and relaxing or resizing it with learned potentials"}, "ground_state": {"method": "r²SCAN+rVV10", "program": "dft", "energy_above_hull_meV_per_atom": 99, "band_gap_eV": 0.0, "band_gap_with_spin_orbit_eV": 0.0, "magnetic_order": "ferromagnetic"}, "notes_on_the_results": {"notes": ["Neither spin has a gap at the Fermi level in HSE06.", "The remaining notes are on the crystal's structure and ground state.", "The crystal's relaxation began in space group Fd-3m with 14 atoms in the primitive cell, and didn't keep that symmetry."]}, "run_times": {"this_property": ["HSE06 single point with band energies, 2 runs (14 atoms, 75 k-points, bands at 8 k-points, spin-polarised): 64 to 78 s each on 32 vCPUs (AMD EPYC).", "PBEsol+U single point, 2 runs (14 atoms, 2×2×2 k-mesh, spin-polarised): 10 to 12 s each on 4 vCPUs (Intel Xeon).", "PBEsol+U search for the lowest filling of the orbitals (14 atoms, 2×2×2 k-mesh, spin-polarised, light settings): 23 s on 4 vCPUs (Intel Xeon).", "Together these used 79 vCPU-minutes."]}}